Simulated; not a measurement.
{"formula": "NaCeSnCl6", "space_group": "P-31c", "property": "refractive index and optical absorption", "method": {"name": "r²SCAN+U by independent particles, moved to HSE06's gap, without excitons, local fields, phonons or spin–orbit coupling", "program": "dft", "known_error": "We have no test on magnets, and in our tests on 54 other crystals with direct gaps over 1.2 eV, it missed the refractive index measured below the gap by 3% on average."}, "notes": ["Spin–orbit coupling, which is left out, splits a partly filled f shell, and may change the gap and this spectrum markedly.", "The onsets share the error of HSE06's gap. We have no test on such magnets, and in our tests on 44 magnetic insulators of 3d metals HSE06 missed the measured gap by 0.7 eV on average.", "The remaining notes are on the crystal's structure and ground state.", "In our tests on UO₂, CeO₂ and CeF₃, the gap in r²SCAN+U was about 1 to 3 eV too narrow (against the measured gaps in Chen and Kaltsoyannis, J. Phys. Chem. C 126, 11426, 2022; Lukens et al., Chemical Science, 2023; and Itoh et al., Journal of Luminescence, 2009).", "r²SCAN+U can choose the wrong magnetic order, or give one to a crystal that really has none."], "caution": "Some of these results are doubtful; see the notes after them.", "values": {"refractive_index_at_long_wavelengths": 1.75, "electronic_permittivity": 3.07, "refractive_index_at_589_nm": 1.78, "refractive_index_at_589_nm_by_polarisation": {"across c": 1.79, "along c": 1.77}, "birefringence_at_long_wavelengths": 0.019, "birefringence_at_589_nm": 0.019, "abbe_number": 36, "onset_of_direct_absorption_at_1_per_μm_eV": 5.34, "onset_above_band_gap_eV": 1.15, "onset_of_direct_absorption_at_10_per_μm_eV": 6.07, "direct_absorption_at_589_nm_per_μm": 0, "efficiency_of_an_ideal_solar_cell_0.5_μm_thick_by_direct_absorption_percent": 0.0}, "structure": {"cell": {"a": 7.049, "c": 12.344}, "sites": [["Na", "2c", "1/3", "2/3", 0.25], ["Ce", "2d", "2/3", "1/3", 0.25], ["Sn", "2b", 0, 0, 0], ["Cl", "12i", 0.0019, 0.3408, 0.6264]], "relaxed_in": "r²SCAN+U (U = 1 eV on Ce)", "starting_structure": "a calculated one from the Alexandria database"}, "ground_state": {"method": "r²SCAN+U", "program": "dft", "energy_above_hull_meV_per_atom": 58, "magnetic_order": "ferromagnetic", "kind_of_order_is_decided_in_this_method": false}, "notes_on_the_results": {"notes": ["Every transition is moved up by 2.27 eV, which makes the least direct gap 4.40 eV, as in HSE06. The band gap in HSE06 is 4.19 eV, and without a phonon or the flip of a spin nothing is absorbed between the two.", "The transition across r²SCAN+U's least direct gap, at M, is forbidden or nearly so: its Kane energy 2|p|²/m is under 0.01 eV. The first transition at that point whose mean Kane energy is 1 eV or more lies 2.01 eV higher.", "Direct absorption that is under 1 per μm, but can still matter in a thick piece, begins at the least direct gap of 4.40 eV.", "The polarisations' onsets lie close together: their spread, from where one reaches 1 per μm to where all do, is 0.02 eV.", "Up to 11 eV, the mean ε₂, smoothed by 0.1 eV, has peaks of 0.40 at 5.5 eV, 4.1 at 6.7 eV and 5.2 at 8.6 eV.", "The shift exceeds the gap that it corrects, so the strength of the absorption near the edge is uncertain. Where that absorption is strong, the index is uncertain too, even at long wavelengths. In a magnet one shift for all transitions is crude, and those within an ion's own shell, which colour many such crystals, are missing. r²SCAN+U misplaces the f levels of Ce, so the transitions from or to them are unreliable.", "The remaining notes are on the crystal's structure and ground state.", "The magnetic order is undecided, since the lowest states are too close to rank with confidence. The spins lie 7.0 Å or more apart and hardly couple, so they would be paramagnetic at all but the lowest temperatures."]}, "run_times": {"this_property": ["HSE06 single point with band energies (18 atoms, 18 k-points, bands at 2 k-points, spin-polarised): 3.7 min on 16 vCPUs (Intel Xeon).", "r²SCAN+U single point with independent-particle optics, 2 runs (18 atoms, 75 k-points, spin-polarised): 47 s (1 k-point for the optics, 58 empty bands) and 19 min (118 empty bands, k·p interpolation between the k-points) on 16 vCPUs (Intel Xeon).", "Together these used 6.4 vCPU-hours."]}}